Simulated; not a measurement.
{"formula": "CaCoIn4", "space_group": "Pmma", "property": "magnetic ground state among collinear orders", "method": {"name": "r²SCAN", "program": "dft", "known_error": "On metals of V to Ni other than oxides and halides in our tests, it told rightly whether a magnet has a net moment or is an antiferromagnet in 82 of 96, made strong magnets' net moments 14% too large on average, and gave moments to 13 of 22 that have no magnetic order. Its competing phases and elements may have used any of our builds. Put on one zero, their energies agreed within 0.13 meV per atom in nine of ten, but about one magnetic run in fifty ended in another state."}, "notes": ["The moments are spins alone, and a site's is that within a sphere whose radius is about 0.4 of its atom's shortest bond.", "r²SCAN puts the magnetic metals Cr, Fe and Co too low in energy beside many of their compounds, so one that has been made can seem unstable, most of all where that element is among its competing phases.", "Plain r²SCAN's moments in the antiferromagnetic metals that we tested were about right where the measured ones are large, but 1 to 2 μB too high where those are about 2 μB or less. Plain r²SCAN also gives moments, small or large, to many metals that have no magnetic order."], "caution": "Some of these results are doubtful; see the notes after them.", "values": {"magnetic_order": "antiferromagnetic", "kind_of_order_is_decided_in_this_method": false, "net_moment_μB_per_formula_unit": 0.0, "site_moments_μB": {"Co": [0.66, -0.66]}, "list_of_orders": [{"order": "the ground state's order (spins opposed in all of the Co–Co pairs at 4.20 Å and none at 5.07 Å)", "energy_meV_per_magnetic_atom": -3.3}, {"order": "spins opposed in none of the Co–Co pairs at 4.20 Å and all at 5.07 Å (0.3 μB on Co)", "energy_meV_per_magnetic_atom": -0.3}, {"order": "no moments", "energy_meV_per_magnetic_atom": 0}]}, "structure": {"cell": {"a": 8.538, "b": 4.213, "c": 7.419}, "sites": [["Ca", "2e", 0.25, 0, 0.4009], ["Co", "2e", 0.25, 0, 0.8151], ["In", "2a", 0, 0, 0], ["In", "2f", 0.25, 0.5, 0.0645], ["In", "4j", 0.0701, 0.5, 0.6889]], "relaxed_in": "r²SCAN", "starting_structure": "a calculated one from the Open Quantum Materials Database"}, "ground_state": {"method": "r²SCAN", "program": "dft", "energy_above_hull_meV_per_atom": 57}, "notes_on_the_results": {"notes": ["By their coarse meshes of k-points, the list's energies can be several meV off.", "The magnetic order is undecided, since the lowest states are too close to rank with confidence. The values are for one of them. Spins are opposed in all of the Co–Co pairs at 4.21 Å and in none at 5.07 Å. The spins form alternating (010) layers, 4.2 Å apart. Only some starts reach its moments, and DFT often gives such a metal moments that the real one lacks, so this one's may not be real.", "This is the lowest state found from 15 collinear starts. The list's distances and energies, per Co, are from rougher runs with fewer k-points, on the structure relaxed from parallel spins. With the two compared states relaxed and with the full k-points, this state lies 3.0 meV per Co below the state without moments."]}}